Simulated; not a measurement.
{"formula": "Zr3Ni2PtAl3", "space_group": "P-62m", "property": "orbital make-up of the electronic states", "method": {"name": "r²SCAN, with Löwdin's projections of the states", "program": "our DFT code", "known_error": "In our tests on 61 crystals, our DFT code and VASP agreed within 0.05 eV on a centre and 1 point on a share nine times in ten, but another choice of orbitals often changes a share by 10 to 60% of itself, and typically moves a centre by 0.1 eV, or by 0.3 for an early metal's d and 0.7 for a metal's p."}, "notes": ["Our DFT code projects the states on free atoms' orbitals, made orthogonal by Löwdin's method, and our own script averages over energy, so counts and shares are approximate.", "A shell's centre is the mean energy of the middle 80% of its filled states, over all its element's atoms, and its marks are the means around their 10% and 90% points. Its count includes its share of the bonds, so a formally empty shell has one too.", "Energies are from the Fermi level, and states are counted down to −12 eV, or −17 for Zr 4d and Al 3p. A shell may have gaps between its marks, so its centre is a mean and needn't be a level. Weight in a distant band can pull a mark far out, and the centre too.", "Densities of states are of both spins, and are converged to about 5%, except beside narrow peaks and in dips. Those at the Fermi level are averaged over about 0.1 eV, so beside a steep edge they take in its tail.", "The rest of the states lies in shells that aren't named, such as most elements' outer s, or in no orbital, as between the atoms. Most metals' empty p shells aren't projected on, so their neighbours' counts and shares take in part of that weight.", "These states are calculated without spin–orbit coupling, which would split Pt 5d."], "structure": {"cell": {"a": 6.614, "c": 3.925}, "sites": [["Zr", "3f", 0.4237, 0, 0], ["Ni", "2d", "1/3", "2/3", 0.5], ["Pt", "1a", 0, 0, 0], ["Al", "3g", 0.7475, 0, 0.5]], "relaxed_in": "r²SCAN", "starting_structure": "a calculated one from the Open Quantum Materials Database"}, "values": {"filled_shells": {"Zr 4d": {"electrons_per_atom": 3.1, "centre_eV": -2.08, "lower_mark_eV": -5.0, "upper_mark_eV": -0.2}, "Ni 3d": {"electrons_per_atom": 8.8, "centre_eV": -2.14, "lower_mark_eV": -2.9, "upper_mark_eV": -1.1}, "Pt 5d": {"electrons_per_atom": 8.9, "centre_eV": -4.45, "lower_mark_eV": -6.0, "upper_mark_eV": -2.6}, "Al 3p": {"electrons_per_atom": 2.4, "centre_eV": -2.95, "lower_mark_eV": -6.4, "upper_mark_eV": -0.4}}, "states_at_the_fermi_level_per_eV_per_atom": 0.77, "mean_states_per_eV_per_atom_in_ranges_from_the_fermi_level": {"−1.5 to 0 eV": 0.76, "−0.3 to 0 eV": 0.86, "0 to 0.3 eV": 0.49, "0 to 1.5 eV": 0.55}, "shares_at_the_fermi_level_percent": {"Zr 4d": 47, "Al 3p": 22, "Ni 3d": 17, "Pt 5d": 3, "the rest": 12}, "states_at_the_fermi_level_per_eV_per_atom_of_its_element": {"Zr 4d": 1.08, "Ni 3d": 0.59, "Pt 5d": 0.17, "Al 3p": 0.5}}, "ground_state": {"method": "r²SCAN", "program": "our DFT code", "energy_above_hull_meV_per_atom": 26, "magnetic_order": "none"}, "notes_on_the_results": {"notes": ["Within 1.5 eV of the Fermi level the density of states, per eV and atom and averaged over about 0.1 eV, is highest (0.99) at −0.10 eV. It stays above half of that from −1.28 to +0.13 eV. Within 1.5 eV of the Fermi level it is lowest (0.24) at +0.75 eV."]}, "run_times": {"this_property": ["Our DFT code, r²SCAN single point with density of states (9 atoms, 324 k-points, 2,448-point k-mesh for the density of states): 21 s on 16 vCPUs (AMD EPYC)."]}}